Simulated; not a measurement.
{"formula": "Ca4Ir8P7", "space_group": "P2_1/m", "property": "Mössbauer parameters", "of": {"nucleus": "193Ir"}, "method": {"name": "r²SCAN", "program": "dft", "known_error": "These runs use's own PAW data, which differ from the ground state's."}, "notes": ["Spin–orbit coupling is left out, which can move the gradients at and beside Ir. In our tests it moved some heavy elements' by next to nothing, and Bi's in Bi₂Se₃ by over half.", "Where the asymmetry is near 1, the signs and Vzz's axis say little."], "caution": "Some of these results are doubtful; see the notes after them.", "structure": {"cell": {"a": 12.552, "b": 3.948, "c": 13.075, "beta": 98.96}, "sites": [["Ca", "2e", 0.0146, 0.25, 0.2086], ["Ca", "2e", 0.6032, 0.25, 0.7083], ["Ca", "2e", 0.7141, 0.25, 0.0653], ["Ca", "2e", 0.7835, 0.25, 0.394], ["Ir", "2e", 0.0539, 0.25, 0.4516], ["Ir", "2e", 0.1628, 0.25, 0.7731], ["Ir", "2e", 0.2291, 0.25, 0.1045], ["Ir", "2e", 0.417, 0.25, 0.501], ["Ir", "2e", 0.4859, 0.25, 0.9249], ["Ir", "2e", 0.562, 0.25, 0.2264], ["Ir", "2e", 0.8389, 0.25, 0.6418], ["Ir", "2e", 0.9231, 0.25, 0.9726], ["P", "2e", 0.0284, 0.25, 0.6282], ["P", "2e", 0.1105, 0.25, 0.938], ["P", "2e", 0.2416, 0.25, 0.4206], ["P", "2e", 0.3444, 0.25, 0.7813], ["P", "2e", 0.4091, 0.25, 0.088], ["P", "2e", 0.5562, 0.25, 0.4007], ["P", "2e", 0.8098, 0.25, 0.8118]], "relaxed_in": "r²SCAN", "starting_structure": "a measured one from the Crystallography Open Database"}, "values": {"sites": {"Ir1": {"isomer_shift_mm_per_s": -0.65, "quadrupole_splitting_mm_per_s": 1.28, "Vzz_1e21_V_per_m2": 8.3, "asymmetry": 0.1, "Vzz_axis": "at 42° to its shortest bond (to P)"}, "Ir2": {"isomer_shift_mm_per_s": 0.8, "quadrupole_splitting_mm_per_s": 6.98, "Vzz_1e21_V_per_m2": 44.6, "asymmetry": 0.31, "Vzz_axis": "along b"}, "Ir3": {"isomer_shift_mm_per_s": -0.28, "quadrupole_splitting_mm_per_s": 1.57, "Vzz_1e21_V_per_m2": 9.9, "asymmetry": 0.41, "Vzz_axis": "towards a neighbouring P"}, "Ir4": {"isomer_shift_mm_per_s": -0.04, "quadrupole_splitting_mm_per_s": -0.2, "Vzz_1e21_V_per_m2": -1.19, "asymmetry": 0.78, "Vzz_axis": "at 17° to its shortest bond (to P)"}, "Ir5": {"isomer_shift_mm_per_s": -0.66, "quadrupole_splitting_mm_per_s": 0.99, "Vzz_1e21_V_per_m2": 5.89, "asymmetry": 0.74, "Vzz_axis": "at 67° to its shortest bond (to P)"}, "Ir6": {"isomer_shift_mm_per_s": 0.24, "quadrupole_splitting_mm_per_s": 2.62, "Vzz_1e21_V_per_m2": 16.5, "asymmetry": 0.43, "Vzz_axis": "along a"}, "Ir7": {"isomer_shift_mm_per_s": 0.1, "quadrupole_splitting_mm_per_s": 1.69, "Vzz_1e21_V_per_m2": 9.54, "asymmetry": 0.98}, "Ir8": {"isomer_shift_mm_per_s": -0.53, "quadrupole_splitting_mm_per_s": 0.59, "Vzz_1e21_V_per_m2": 3.81, "asymmetry": 0.12, "Vzz_axis": "at 69° to its shortest bond (to P)"}}, "mean_isomer_shift_mm_per_s": -0.13}, "ground_state": {"method": "r²SCAN", "program": "dft", "energy_above_hull_meV_per_atom": 0, "magnetic_order": "none"}, "notes_on_the_results": {"notes": ["The parameters are for atoms at rest. Velocities are for the γ ray of 73 keV. The splitting has the sign of eQVzz, for the ground level's tabulated quadrupole moment Q of +751 mb (Stone, IAEA, INDC(NDS)-0833, 2021). A site's number counts its element's sites in the structure's order.", "At Ir4, a coarser mesh of k-points changes the quadrupole splitting by 0.01 mm/s.", "At Ir7 the asymmetry is so near 1 that the quadrupole splitting and Vzz have no sign.", "At Ir8, a coarser mesh of k-points changes the quadrupole splitting by 0.04 mm/s.", "By Löwdin's projections in the DFT code, Ir2's d orbitals hold 8.22 electrons, and dxy + dx²−y² − (dxz + dyz)/2 − dz² is −0.32, with z along the axis of Vzz; Ir3's d orbitals hold 8.09 electrons, and dxy + dx²−y² − (dxz + dyz)/2 − dz² is +0.09, with z along the axis of Vzz; Ir6's d orbitals hold 8.09 electrons, and dxy + dx²−y² − (dxz + dyz)/2 − dz² is −0.17, with z along the axis of Vzz. These counts move charge from anions to cations, so they compare only between sites with like neighbours, and to about 0.03 electron. A positive imbalance makes Vzz more positive, but uneven p orbitals, which aren't counted, often outweigh it.", "The isomer shift is against Ir metal, from the density at the nucleus by a straight line that is fitted to the measured shifts of 7 sites. So few sites make the known error itself unsure, and five of them are complex ions, which we calculated in salts of our own choice."]}, "run_times": {"this_property": ["r²SCAN single point with electric field gradients (38 atoms, 160 k-points): 44 s on 16 vCPUs (Intel Xeon).", "r²SCAN single point with electric field gradients on a coarser k-mesh as a check (38 atoms, 96 k-points): 4.5 min on 4 vCPUs (Intel Xeon).", "r²SCAN single point (38 atoms, 144 k-points): 83 s on 16 vCPUs (AMD EPYC).", "Together these used 52 vCPU-minutes."]}}